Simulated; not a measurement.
{"formula": "EuFe4P12", "space_group": "Im-3", "property": "surface energy and work function", "of": {"face": "(2 1 1)", "terminations": ["P, with EuFe (out of EuFe2) at 0.17 Å and P at 0.34 Å beneath it as cut", "Fe (out of EuFe2), with P at 0.46 Å beneath it as cut"]}, "method": {"name": "r²SCAN on a slab", "program": "dft", "known_error": "In our r²SCAN tests on four faces of Fe and Ni, work functions were 0.25 to 1.0 eV too low, and Fe's mean surface energy matched measurement; other magnets' are untested."}, "notes": ["The surface stress is rough: in our test on one face of a metal, it went from 0.8 to 1.9 N/m with the mesh and the thickness.", "The moments are sizes, for each element's outermost atoms, however deep those lie. Each is within a sphere whose radius is about 0.4 of its atom's shortest bond, so a change in that bond at the face changes the value by that alone.", "The cut isn't flat, but goes round some atoms.", "The cut breaks 10.8 Fe–P (2.25 Å), 6.7 Eu–P (2.98 Å), 5.4 Eu–Fe (3.37 Å) and 5.4 P–P (2.30 to 2.33 Å) bonds per nm², for the two new faces together.", "The slab's two sides differ, so its energy and stress are their means, and any pair of numbers is in the order of the terminations.", "The slab is bare and stoichiometric. A learned potential (PET-OMat) chose its cut and starting positions, from which r²SCAN relaxed it, with its middle held. A reconstruction may have been missed, and no other thickness was tried.", "The remaining notes are on the crystal's structure and ground state.", "r²SCAN puts Eu's filled 4f levels too high, which narrows the gap of a compound of divalent Eu or closes it, and its volume can be 5% too small.", "r²SCAN can give a metal moments that are too large, or that the real one lacks, and can choose the wrong order."], "caution": "Some of these results are doubtful; see the notes after them.", "values": {"mean_surface_energy_J_per_m2": 1.72, "work_function_eV": [4.24, 4.49], "mean_tensile_surface_stress_averaged_over_directions_N_per_m": -0.5, "outer_atoms_move_out_from_slab_middle_A": [{"P": -0.14}, {"Fe": -0.12}], "moment_within_spheres_of_topmost_atoms_μB": [{"Fe": 1.86, "Eu": 6.74}, {"Fe": 2.54, "Eu": 6.56}], "their_moment_within_spheres_in_the_crystal_μB": [{"Fe": 0.41, "Eu": 6.61}, {"Fe": 0.41, "Eu": 6.61}]}, "structure": {"cell": {"a": 7.79}, "sites": [["Eu", "2a", 0, 0, 0], ["Fe", "8c", 0.25, 0.25, 0.25], ["P", "24g", 0, 0.1496, 0.3527]], "relaxed_in": "r²SCAN", "starting_structure": "a calculated one from the Materials Project", "slab": {"atoms": 68, "thickness_A": 12.7, "surface_cell": {"a": 6.75, "b": 11.02, "gamma": 90.0}}}, "ground_state": {"method": "r²SCAN", "program": "dft", "energy_above_hull_meV_per_atom": 0, "magnetic_order": "ferrimagnetic"}, "notes_on_the_results": {"notes": ["The slab was started in the crystal's magnetic order, and no other was tried, but the spins of some Fe atoms near a face turned over.", "Another cut of this face gives 1.71 J/m², as the mean of its two sides."]}, "run_times": {"this_property": ["The learned potential PET-OMat, first guess at the structure, which DFT may not use (17 atoms): 17 s on 4 vCPUs (Intel Xeon).", "The learned potential PET-OMat, screening and relaxations of candidate slabs, 3 runs (at most 96 atoms): from 57 s (1 face) to 3.2 min (7 faces) on 16 vCPUs (AMD EPYC), summing to 5.8 min.", "r²SCAN relaxation in a fixed cell, 4 runs (spin-polarised, cell with vacuum): from 2.2 min (51 atoms, 25 k-points, 6 steps) to 22 min (68 atoms, 24 k-points, 17 steps) on 16 vCPUs (AMD EPYC), summing to 43 min.", "r²SCAN single point, 7 runs (spin-polarised): from 86 s (17 atoms, 833 k-points) to 8.4 min (68 atoms, 45 k-points, cell with vacuum) on 16 vCPUs (AMD EPYC), summing to 26 min.", "Together these used 20 vCPU-hours.", "These runs were for 4 cuts of its faces together."]}}